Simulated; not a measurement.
{"formula": "BaCu10P4", "space_group": "C2/m", "property": "Bader charges", "method": {"name": "r²SCAN, with Bader's analysis of the density", "program": "our DFT code", "known_error": "In our tests on over 100 crystals, our DFT code's and VASP's mean charges of an element differed by 0.01 e in the median, and by about 0.3 e at most, in perchlorates, where our DFT code's match a calculation with all the electrons."}, "notes": ["Sites are numbered by element in the order of the structure's list, and are given only where an element's atoms differ by 0.05 e or more.", "A Bader charge is not an oxidation state: in a salt it's usually smaller, and in an alloy it also counts how the atoms share the space.", "Our own script averages the atoms' charges, and gives any maximum of the density on a bond between two like atoms of a non-metal or metalloid to those atoms.", "Electrons between the atoms, as in an electride, count as an atom's unless the density has a maximum there."], "values": {"mean_charges_e": {"Ba": 1.29, "Cu": 0.19, "P": -0.81}, "charges_of_unlike_sites_e": {"Cu1": 0.22, "Cu2": 0.26, "Cu3": 0.19, "Cu4": 0.15, "Cu5": 0.09, "Cu6": 0.25, "Cu7": 0.16, "Cu8": 0.26, "Cu9": 0.18, "Cu10": 0.2, "P1": -0.75, "P2": -0.83, "P3": -0.81, "P4": -0.85}, "mean_basin_volumes_Å3": {"Ba": 23.1, "Cu": 12.1, "P": 17.5}}, "structure": {"cell": {"a": 23.469, "b": 3.816, "c": 9.573, "beta": 94.06}, "sites": [["Ba", "4i", 0.1424, 0, 0.2847], ["Cu", "4i", 0.0496, 0, 0.5772], ["Cu", "4i", 0.0586, 0, 0.9467], ["Cu", "4i", 0.1529, 0, 0.6515], ["Cu", "4i", 0.1678, 0, 0.9295], ["Cu", "4i", 0.2764, 0, 0.9324], ["Cu", "4i", 0.2861, 0, 0.4629], ["Cu", "4i", 0.2829, 0, 0.1964], ["Cu", "4i", 0.4012, 0, 0.2243], ["Cu", "4i", 0.4664, 0, 0.8811], ["Cu", "4i", 0.4734, 0, 0.6156], ["P", "4i", 0.0071, 0, 0.2377], ["P", "4i", 0.2487, 0, 0.686], ["P", "4i", 0.3794, 0, 0.9913], ["P", "4i", 0.3918, 0, 0.4607]], "relaxed_in": "r²SCAN", "starting_structure": "a calculated one from the Materials Project"}, "ground_state": {"method": "r²SCAN", "program": "our DFT code", "energy_above_hull_meV_per_atom": 28, "magnetic_order": "none"}, "run_times": {"this_property": ["Our DFT code, r²SCAN single point with Bader charges (30 atoms, 270 k-points): 2.0 min on 16 vCPUs (AMD EPYC)."]}}